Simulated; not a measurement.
{"formula": "Li2LaTbO2Se2", "space_group": "P4mm", "property": "refractive index and optical absorption", "method": {"name": "r²SCAN by independent particles, moved to HSE06's gap, without excitons, local fields, phonons or spin–orbit coupling", "program": "our DFT code", "known_error": "We have no test with 4f electrons held in the core, and in our tests on 54 other crystals with direct gaps over 1.2 eV, it missed the refractive index measured below the gap by 3% on average."}, "notes": ["The 4f electrons of Tb are held in the core, so every transition from or to them is missing, and the real crystal can absorb light below these onsets. r²SCAN misplaces the f levels of La, so the transitions from or to them are unreliable.", "The onsets share the error of HSE06's gap. In our tests on six semiconductors with 4f electrons in the core, HSE06's gap was narrower than the measured one, mostly an edge of absorption, by 0.35 eV on average and by up to 0.6.", "The remaining notes are on the crystal's structure and ground state.", "Tb is calculated as trivalent, with its 4f electrons held in the core, so their moment and levels are left out. Its PAW file is pslibrary's, regenerated with an added f projector that was set by agreement with VASP.", "Tb's filled 4f level can really lie above the anions' bands, and narrow the gap greatly.", "The gap in r²SCAN is usually too narrow, unless a real 4f level lies inside it."], "values": {"refractive_index_at_long_wavelengths": 2.25, "electronic_permittivity": 5.07, "refractive_index_at_589_nm": 2.34, "refractive_index_at_589_nm_by_polarisation": {"across c": 2.38, "along c": 2.28}, "birefringence_at_long_wavelengths": 0.082, "birefringence_at_589_nm": 0.096, "abbe_number": 19, "onset_of_direct_absorption_at_1_per_μm_eV": 4.03, "onset_above_band_gap_eV": 0.54, "onset_of_direct_absorption_at_10_per_μm_eV": 4.44, "direct_absorption_at_589_nm_per_μm": 0, "efficiency_of_an_ideal_solar_cell_0.5_μm_thick_by_direct_absorption_percent": 0.5}, "structure": {"cell": {"a": 3.998, "c": 9.015}, "sites": [["Li", "2c", 0.5, 0, 0], ["La", "1a", 0, 0, 0.373], ["Tb", "1b", 0.5, 0.5, 0.6316], ["O", "2c", 0.5, 0, 0.5132], ["Se", "1a", 0, 0, 0.8276], ["Se", "1b", 0.5, 0.5, 0.1755]], "relaxed_in": "r²SCAN", "starting_structure": "a calculated one from the Open Quantum Materials Database"}, "ground_state": {"method": "r²SCAN", "program": "our DFT code", "energy_above_hull_meV_per_atom": 21, "magnetic_order_without_4f_moments": "none"}, "notes_on_the_results": {"notes": ["Every transition is moved up by 0.36 eV, which makes the least direct gap 3.49 eV, as in HSE06. That is also its band gap.", "The transition across r²SCAN's least direct gap, at Γ, is weak: its Kane energy 2|p|²/m is 0.77 eV, as a mean over polarisations (1.2 across c and 0.00 along c). That is summed over the 2 transitions within about 0.03 eV of the lowest. The first transition at that point whose mean Kane energy is 1 eV or more lies 0.91 eV higher.", "Direct absorption that is under 1 per μm, but can still matter in a thick piece, begins at the least direct gap of 3.49 eV.", "Some polarisation reaches 1 per μm at 3.89 eV, and at 4.34 eV all of them do, a spread of 0.45 eV. By axis, it is first reached at 3.89 eV across c and 4.34 eV along c. In between, the strongest absorption falls back to 0.95 per μm, at 3.98 eV.", "Up to 10 eV, the mean ε₂, smoothed by 0.1 eV, has peaks of 8.9 at 5.3 eV and 7.6 at 7.8 eV."]}, "run_times": {"this_property": ["Our DFT code, HSE06 single point with band energies (8 atoms, 36 k-points, bands at 3 k-points): 34 s on 16 vCPUs (Intel Xeon).", "Our DFT code, r²SCAN single point with independent-particle optics (8 atoms, 147 k-points, 83 bands, k·p interpolation between the k-points): 45 s on 4 vCPUs (Intel Xeon).", "Our DFT code, r²SCAN single point with independent-particle optics (8 atoms, 147 k-points, 1 k-point for the optics, 32 empty bands): 18 s on 4 vCPUs (Intel Xeon).", "Together these used 13 vCPU-minutes."]}}